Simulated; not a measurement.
{"formula": "BaCeS3", "space_group": "Pnma", "property": "orbital make-up of the electronic states", "method": {"name": "r²SCAN+rVV10, with Löwdin's projections of the states", "program": "our DFT code", "known_error": "In our tests on 61 crystals, our DFT code and VASP agreed within 0.05 eV on a centre and 1 point on a share nine times in ten, but another choice of orbitals often changes a share by 10 to 60% of itself, and typically moves a centre by 0.1 eV, or by 0.3 for an early metal's d and 0.7 for a metal's p."}, "notes": ["Our DFT code projects the states on free atoms' orbitals, made orthogonal by Löwdin's method, and our own script averages over energy, so counts and shares are approximate.", "A shell's centre is the mean energy of the middle 80% of its filled states, over all its element's atoms, and its marks are the means around their 10% and 90% points. Its count includes its share of the bonds, so a formally empty shell has one too.", "Energies are from the valence-band top, and states are counted down to −12 eV, or −17 for Ba 5p, Ce 5d and S 3p. A shell may have gaps between its marks, so its centre is a mean and needn't be a level. Weight in a distant band can pull a mark far out, and the centre too.", "The shares of the highest filled and the lowest empty state are means over any states that are degenerate with them. Those within 0.3 eV can differ, since a flatter band nearby can outweigh that state.", "The rest of the states lies in shells that aren't named, such as most elements' outer s, or in no orbital, as between the atoms. Most metals' empty p shells aren't projected on, so their neighbours' counts and shares take in part of that weight.", "The empty d shell of Ba is projected on for the shares, and not for the counts.", "The d shells of Ba and Ce are wide enough to take in part of the neighbours' states, so their weight in the filled states can be too high.", "These states are calculated without spin–orbit coupling, which would split Ba 5p and Ce 4f.", "The remaining notes are on the crystal's structure and ground state.", "r²SCAN leaves the 4f electron of trivalent Ce at the Fermi level, which can make an insulator a metal. A partly filled 4f shell has several states in r²SCAN, and a calculation can end in one that is up to 0.1 eV per atom above the lowest.", "The gap in r²SCAN+rVV10 is typically 20 to 30% too narrow, by our tests."], "caution": "The crystal's structure or ground state is in some doubt; see the notes after the results.", "values": {"filled_shells": {"Ba 5p": {"electrons_per_atom": 6.0, "centre_eV": -11.71, "lower_mark_eV": -12.2, "upper_mark_eV": -10.5}, "Ce 5d": {"electrons_per_atom": 2.2, "centre_eV": null, "lower_mark_eV": null, "upper_mark_eV": -1.1}, "Ce 4f": {"electrons_per_atom": 1.0, "centre_eV": -0.68, "lower_mark_eV": -1.5, "upper_mark_eV": -0.3}, "S 3p": {"electrons_per_atom": 4.8, "centre_eV": -1.24, "lower_mark_eV": -2.4, "upper_mark_eV": -0.3}}, "shares_within_0.3_eV_of_the_valence_band_top_percent": {"S 3p": 85, "Ce 4f": 8, "Ba 5d": 4, "Ce 5d": 1, "the rest": 2}, "shares_within_0.3_eV_of_the_conduction_band_bottom_percent": {"Ce 4f": 96, "S 3p": 2, "Ce 5d": 1, "Ba 5d": 1, "the rest": 1}, "shares_of_the_highest_filled_state_percent": {"S 3p": 92, "Ce 4f": 3, "Ba 5d": 1, "the rest": 4}, "shares_of_the_lowest_empty_state_percent": {"Ce 4f": 99, "the rest": 1}}, "structure": {"cell": {"a": 7.536, "b": 10.393, "c": 7.211}, "sites": [["Ba", "4c", 0.065, 0.25, 0.4813], ["Ce", "4a", 0, 0, 0], ["S", "4c", 0.4764, 0.25, 0.5922], ["S", "8d", 0.2012, 0.5484, 0.6989]], "relaxed_in": "r²SCAN+rVV10", "starting_structure": "a calculated one from the Alexandria database"}, "ground_state": {"method": "r²SCAN+rVV10", "program": "our DFT code", "energy_above_hull_meV_per_atom": 19, "magnetic_order": "none"}, "notes_on_the_results": {"notes": ["Part of Ce 5d lies far down, among the s bands, which pull its lower mark down to −11.1 eV, and can pull its centre too, which comes out at −3.17 eV, so neither is given as a value.", "The highest energy at which Ba 5p holds most of the states is −11.64 eV, and the next band begins 0.10 eV above that.", "The remaining notes are on the crystal's structure and ground state.", "Its Ce comes out tetravalent, with no moment, which is doubtful in a compound without N, O, F or Cl: in our tests Ce was trivalent in all 30 such compounds that had a gap and a measured structure, though most of their formulas ask for that. So the real crystal, if it exists, may have moments on Ce, and then a narrower gap or none, whatever the method's usual error."]}, "run_times": {"this_property": ["Our DFT code, r²SCAN+rVV10 single point with density of states, 2 runs (20 atoms, 48 k-points, 384-point k-mesh for the density of states): 61 s to 1.7 min each on 16 vCPUs.", "Of these, the runs added for the analysis of the shells (methods run: r²SCAN+rVV10) used 28 vCPU-minutes.", "Of these, the runs added for the analysis of the band edges (methods run: r²SCAN+rVV10) used 16 vCPU-minutes.", "A calculation may also rest on runs that weren't added for it."]}}